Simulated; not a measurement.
{"formula": "Ag4(SO4)Te", "space_group": "P2_13", "property": "refractive index and optical absorption", "method": {"name": "r²SCAN by independent particles, moved to HSE06's gap, without excitons, local fields, phonons or spin–orbit coupling", "program": "dft", "known_error": "In our tests on 54 crystals with direct gaps over 1.2 eV, it missed the refractive index measured below the gap by 3% on average, while Abbe numbers were about a quarter too high, and absorption near the edge was often only half the measured."}, "notes": ["If p, d or f levels of Te form a band edge, spin–orbit coupling mixes them, which can brighten a weak or forbidden transition, though not one that parity forbids.", "The onsets share the error of HSE06's gap. In our tests on 80 compounds of Cu or Ag, HSE06 missed the measured gap by 0.35 eV on average, and was usually too narrow.", "The remaining notes are on the crystal's structure and ground state.", "A crystal with this formula and space group has been made, but this one began from another, predicted structure, and needn't have the same arrangement of atoms.", "r²SCAN puts Cu's and Ag's filled d levels too high, so such a compound's gap is typically 0.8 to 1.5 eV too narrow, and can close."], "caution": "Some of these results are doubtful; see the notes after them.", "values": {"refractive_index_at_long_wavelengths": 2.48, "electronic_permittivity": 6.16, "refractive_index_at_589_nm": 2.86, "abbe_number": null, "onset_of_direct_absorption_at_1_per_μm_eV": 1.95, "onset_above_band_gap_eV": 0.13, "onset_of_direct_absorption_at_10_per_μm_eV": 2.63, "direct_absorption_at_589_nm_per_μm": 2.0, "efficiency_of_an_ideal_solar_cell_0.5_μm_thick_by_direct_absorption_percent": 21.4}, "structure": {"cell": {"a": 8.741}, "sites": [["Ag", "4a", 0.2593, 0.2593, 0.2593], ["Ag", "12b", 0.0418, 0.6524, 0.2756], ["Te", "4a", 0.5709, 0.5709, 0.5709], ["S", "4a", 0.8763, 0.8763, 0.8763], ["O", "4a", 0.9731, 0.9731, 0.9731], ["O", "12b", 0.0299, 0.2627, 0.7106]], "relaxed_in": "r²SCAN", "starting_structure": "a calculated one from the Open Quantum Materials Database"}, "ground_state": {"method": "r²SCAN", "program": "dft", "energy_above_hull_meV_per_atom": 0, "magnetic_order": "none"}, "notes_on_the_results": {"notes": ["Every transition is moved up by 0.54 eV, which makes the least direct gap 1.89 eV, as in HSE06. The band gap in HSE06 is 1.82 eV, and without phonons nothing is absorbed between the two.", "The transition across r²SCAN's least direct gap, at Γ, is weak: its Kane energy 2|p|²/m is 0.67 eV, as a mean over polarisations. That is summed over the 3 transitions within about 0.03 eV of the lowest. The first transition at that point whose mean Kane energy is 1 eV or more lies 0.62 eV higher.", "Up to 9 eV, the mean ε₂, smoothed by 0.1 eV, has peaks of 8.2 at 3.4 eV and 5.6 at 5.1 eV.", "Light of 589 nm lies above the direct gap, so the index there is the real part of a complex one, which we haven't tested and which can change fast with the wavelength. The index rises by 0.3275 from 656 to 486 nm, for an Abbe number of 5.7, which doesn't count, since the crystal absorbs at or near those wavelengths.", "Sunlight (AM1.5G) offers 19.2 mA/cm² above the band gap of 1.82 eV, of which a film 500 nm thick on a mirror, with no reflection at its front, absorbs 15.4 by direct transitions. With only the radiative loss of a perfect absorber with that gap, a film's efficiency would be 21.4%.", "Spin–orbit coupling, which is left out, narrows the least direct gap by 0.08 eV, and may move the onsets by as much."]}, "run_times": {"this_property": ["HSE06 single point with band energies (40 atoms, 3×3×3 k-mesh, bands at 4 k-points): 97 s on 32 vCPUs (AMD EPYC).", "r²SCAN single point with independent-particle optics (40 atoms, 32 k-points, 379 bands, k·p interpolation between the k-points): 2.5 min on 4 vCPUs (AMD EPYC).", "r²SCAN single point with independent-particle optics (40 atoms, 32 k-points, 1 k-point for the optics, 53 empty bands): 71 s on 4 vCPUs (AMD EPYC).", "Together these used 66 vCPU-minutes."]}}